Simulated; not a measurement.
{"formula": "Ta2V3Al", "space_group": "R-3m", "property": "electric field gradients and quadrupole couplings", "method": {"name": "r²SCAN", "program": "dft", "known_error": "In our tests on 74 crystals, 83 quadrupole couplings of various elements lay typically 10% from the measured ones, and within 25% four times in five, though small ones can be far off."}, "notes": ["The gradients are for atoms at rest. Vzz is the tensor's principal value of largest size. A coupling is the size of eQVzz/h, for the isotope's tabulated quadrupole moment Q (Stone, IAEA, INDC(NDS)-0833, 2021).", "Spin–orbit coupling is left out, which can move the gradients at and beside Ta. In our tests it moved some heavy elements' by next to nothing, and Bi's in Bi₂Se₃ by over half."], "caution": "Some of these results are doubtful; see the notes after them.", "values": {"sites": {"Ta": {"Vzz_1e21_V_per_m2": -2.77, "asymmetry": 0.0, "isotope": "181Ta", "quadrupole_coupling_size_MHz": 212, "highest_NQR_line_MHz": 45.5}, "V": {"Vzz_1e21_V_per_m2": 3.81, "asymmetry": 0.1, "isotope": "51V", "quadrupole_coupling_size_MHz": 4.8, "highest_NQR_line_MHz": 1.03}, "Al": {"Vzz_1e21_V_per_m2": -1.55, "asymmetry": 0.0, "Vzz_axis": "along c", "isotope": "27Al", "quadrupole_coupling_size_MHz": 5.49, "highest_NQR_line_MHz": 1.65}}}, "structure": {"cell": {"a": 4.903, "c": 13.012}, "sites": [["Ta", "6c", 0, 0, 0.3749], ["V", "9d", 0.5, 0, 0.5], ["Al", "3a", 0, 0, 0]], "relaxed_in": "r²SCAN", "starting_structure": "a calculated one from the Alexandria database"}, "ground_state": {"method": "r²SCAN", "program": "dft", "energy_above_hull_meV_per_atom": 78, "magnetic_order": "none"}, "notes_on_the_results": {"notes": ["By Löwdin's projections, Al's p orbital along the axis of Vzz holds 0.90 electrons, and the two across it 0.91 each on average. These counts move charge from anions to cations, so they compare only between sites with like neighbours, and to about 0.03 electron. In our tests an imbalance of under 0.2 electron followed the gradient poorly.", "At Ta and V, a coarser mesh of k-points may change the gradient by up to a quarter, or by 0.04 × 10²¹ V/m² where it is small."]}, "run_times": {"this_property": ["r²SCAN single point with electric field gradients (6 atoms, 17×17×17 k-mesh): 11 s on 16 vCPUs (AMD EPYC).", "r²SCAN single point with electric field gradients (6 atoms, 13×13×13 k-mesh): 16 s on 4 vCPUs (AMD EPYC).", "r²SCAN single point (6 atoms, 1,024 k-points): 10 s on 4 vCPUs (AMD EPYC).", "Together these used 4.7 vCPU-minutes."]}}